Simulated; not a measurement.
{"formula": "MgMn3Te4", "space_group": "P-4m2", "property": "Bader charges", "method": {"name": "r²SCAN+rVV10, with Bader's analysis of the density", "program": "our DFT code", "known_error": "In our tests on over 100 crystals, our DFT code's and VASP's mean charges of an element differed by 0.01 e in the median, and by about 0.3 e at most, in perchlorates, where our DFT code's match a calculation with all the electrons."}, "notes": ["Sites are numbered by element in the order of the structure's list, and are given only where an element's atoms differ by 0.05 e or more.", "A Bader charge is not an oxidation state: in a salt it's usually smaller, and in an alloy it also counts how the atoms share the space.", "Our own script averages the atoms' charges, and gives any maximum of the density on a bond between two like atoms of a non-metal or metalloid to those atoms.", "The values leave out spin–orbit coupling.", "The remaining notes are on the crystal's structure and ground state.", "Without a U, the gap in r²SCAN+rVV10 of a compound with moments on an open d shell can be several times too narrow.", "With spin–orbit coupling a gap in r²SCAN+rVV10 is usually too narrow, so it needn't be nearer the real one than the gap without.", "r²SCAN+rVV10 can choose the wrong magnetic order, or give one to a crystal that really has none."], "structure": {"cell": {"a": 4.462, "c": 12.656}, "sites": [["Mg", "1a", 0, 0, 0], ["Mn", "1d", 0, 0, 0.5], ["Mn", "2f", 0.5, 0.5, 0.2537], ["Te", "2g", 0, 0.5, 0.1307], ["Te", "2g", 0, 0.5, 0.6231]], "relaxed_in": "r²SCAN+rVV10", "starting_structure": "a calculated one from the Alexandria database"}, "values": {"mean_charges_e": {"Mg": 1.6, "Mn": 0.97, "Te": -1.13}, "charges_of_unlike_sites_e": {"Te1": -1.29, "Te2": -0.97}, "mean_basin_volumes_Å3": {"Mg": 7.6, "Mn": 17.2, "Te": 48.2}}, "ground_state": {"method": "r²SCAN+rVV10", "program": "our DFT code", "energy_above_hull_meV_per_atom": 25, "magnetic_order": "antiferromagnetic"}, "run_times": {"this_property": ["Our DFT code, r²SCAN+rVV10 single point with Bader charges (16 atoms, 72 k-points, spin-polarised): 39 s on 16 vCPUs (AMD EPYC)."]}}